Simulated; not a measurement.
{"formula": "Ga3AlSb4", "space_group": "P-43m", "property": "core-level shift in X-ray photoemission", "of": {"line": "Ga 2p", "reference": "gallium, in space group 64"}, "method": {"name": "r²SCAN without spin–orbit coupling, with a core electron taken out of one atom in a supercell of 32 atoms, and the valence electrons relaxed (ΔSCF). Our own script subtracts the reference crystal's result", "program": "VASP 6.6.1, with our DFT code and pydefect 0.10.1 for a charged supercell's images", "known_error": "In our tests on 31 lines of mostly covalent crystals with a gap and no oxygen or halogen, it missed the measured shifts by 0.3 eV on average, usually too high, and by about 0.9 in diamond, AlN and ZnS, while in ionic oxides most shifts were about 1 eV too high."}, "notes": ["The hole leaves the supercell charged. The screening part includes a correction of +0.16 eV for its periodic images, with the electrons' permittivity of 13.6 that our DFT code gives in r²SCAN.", "Counted from the valence band's top, as the known error's measurements of such crystals are too, a shift tells as much of that top as of the atom's charge. Counted from the Fermi level, as most spectra are, the line would lie higher by up to that top's real distance from the conduction band. The top is r²SCAN's, whose error differs between kinds of state, so a small shift between two crystals with unlike tops may be the functional's.", "If the valence band's top is mainly of the p states of Sb, spin–orbit coupling would raise it, and the shift with it, by tenths of an eV.", "A positive shift is a higher binding energy than the reference's. The initial-state part is from the level's depth in the ground state, and the screening part is positive where the hole is screened less well than in the reference. Satellites, vibrations and surfaces are left out.", "The level's depth is from the crystal's own cell, and the screening part from two runs of the supercell with the same settings, with the hole and without. There the hole's atom is a species of its own, and the others may have softer PAW files.", "The reference was calculated at its measured structure.", "The remaining notes are on the crystal's structure and ground state.", "Without spin–orbit coupling, a narrow gap in r²SCAN+rVV10 of a compound of Sb, Te, Hg or Tl can be too wide as well as too narrow.", "With spin–orbit coupling a gap in r²SCAN+rVV10 is usually too narrow, so it needn't be nearer the real one than the gap without."], "structure": {"cell": {"a": 6.119}, "sites": [["Ga", "3c", 0, 0.5, 0.5], ["Al", "1a", 0, 0, 0], ["Sb", "4e", 0.2507, 0.2507, 0.2507]], "relaxed_in": "r²SCAN+rVV10", "starting_structure": "an ordered model of a disordered alloy, made by putting other elements into a structure from the Materials Project or the Crystallography Open Database and relaxing it with the learned potential PET-OMat"}, "values": {"binding_energy_from_the_valence_band_top_eV": 1116.75, "binding_energy_shift_eV": 0.35, "initial_state_part_eV": -0.06, "screening_part_eV": 0.4, "counted_from": "the valence band's top", "reference_counted_from": "the Fermi level"}, "ground_state": {"method": "r²SCAN+rVV10", "program": "our DFT code", "energy_above_hull_meV_per_atom": 2, "magnetic_order": "none"}, "run_times": {"this_property": ["Our DFT code, r²SCAN DFPT permittivity and Born charges with their ground state (8 atoms, 128 k-points, further k-points of its own for the field's response): 27 s on 16 vCPUs (AMD EPYC).", "pydefect, image-charge correction: 2 s on 4 vCPUs (AMD EPYC).", "Its runs, timed or not, include those on its reference."]}}